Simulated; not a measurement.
{"subject": "Diffusion of one Mo adatom on Ru(0001) with Sb in a quarter of its top layer", "series": ["Adatoms on Ru(0001) with Sb in a quarter of its top layer, in which the adatom changes", "Mo adatoms on Ru(0001), with a solute in a quarter of its top layer, in which the solute changes"], "substrate": "The cell has Ru₆₀Sb₄ and one adatom, in 10.76 × 10.76 Å at 60°, and is 21.9 Å high. It was cut from the hcp crystal (a = 2.691 Å in PBEsol, and r²SCAN+rVV10's c/a of 1.577), with close-packed rows along x, and its lowest 32 atoms are held. The added element's arrangement is a chosen model, p(2×2), and wasn't compared with others, such as mixed, clustered or misfitted ones. The clean slab was relaxed in each semilocal method, also from one random shake, which found nothing lower by over 0.02 eV. No other reconstruction was tried, whatever the real face does.", "method": {"PBEsol": "Plane-wave PAW in the DFT code, with a cutoff of 420 eV (the middle of a smooth one), 3 × 3 k-points centred on Γ, Gaussian smearing of 0.15 eV extrapolated to zero, and a dipole correction. Spin is collinear, with a free moment. Each site and saddle is converged to 0.03 eV/Å on DFT's own forces, and each saddle's DFT curvature along its path is negative or nearly zero, unless a doubt says otherwise. Forces had an SCF tolerance of 1e-6 eV an atom, which is looser than the default. Each energy had the default, and the program's search for lower electronic states. In a magnetic slab that search keeps the order of the slab's moments.", "r²SCAN+rVV10": "Converged in the same way at its own lattice constant (+0.2%), with a cutoff of 450 eV. Its points began at PBEsol's, and it had no search of its own for other sites or paths.", "RPBE": "Converged in the same way at its own lattice constant (+1.6%), with a cutoff of 420 eV. Its points began at PBEsol's, and it had no search of its own for other sites or paths.", "search": "The learned potential PET-MAD-S v1.6.0 and then PET-OMAD-S v1.0.0, corrected to this case's 34 PBEsol points, proposed the structures. From 9 unlike places it found 2 sites and traced 1 path between sites, and 1 exchange with one surface atom, of which DFT followed the lowest if it came within about 0.6 eV of the hops. Every energy here is DFT's, but which sites a saddle joins, and the stability of each point in other directions, rest on that corrected potential.", "left_out": "The energies have no zero-point or thermal part, and no spin–orbit coupling. The cell is neutral, and the surface has no defects but those named."}, "known_errors": ["No measurement on a strained, capped, alloyed or partly covered metal was compared. Against 87 measured barriers on flat faces, mostly of metals, r²SCAN+rVV10's median error is 26% (0.08 eV), more often too high than too low, which misses our mark of 20%. Between cases that share an adatom or a substrate and differ by over 0.1 eV, it has the right order in 169 of 186 pairs, with a mean error of 47% of the mean difference. The measurements have errors too, and those of different laboratories sometimes differ severalfold. On the 67 that all three have, the median errors are 25% in r²SCAN+rVV10, 26% in PBEsol and 19% in RPBE.", "Against 26 measured adsorption energies of metal atoms, nearly all on metals, r²SCAN+rVV10's median error is 26% (0.53 eV; always guessing the measured median gives 15%), and it binds too strongly in 21. That misses our mark of 10%.", "A harder search from other starts, begun on another potential, was made for 24 random cases of this sort. It changed none of 31 barriers by over 0.03 eV, and 2 more had a value in only one of the searches. Rearranged structures are only met by chance, and it met one over 0.1 eV below the usual search's lowest in 1 of those cases. In one its lowest site was 1.6 eV (20%) higher.", "In 15 random cases on flat metals, two more layers with a finer k-mesh and more vacuum changed barriers by a mean of 0.01 eV (2% of their mean size) and at most 0.03 eV, and adsorption energies by a mean of 0.04 eV (1% or less of their mean size) and at most 0.14 eV. In 1 case the larger cell gave no barrier. In one more the two cells' lowest sites were unlike structures, 2.8 eV apart.", "In 11 random cases on flat metals, a wider cell changed barriers by a mean of 0.01 eV (3% of their mean size) and at most 0.07 eV, and adsorption energies by a mean of 0.04 eV (1% of their mean size) and at most 0.11 eV. In one more the two cells' lowest sites were unlike structures, 1.1 eV apart."], "meanings": "An adsorption energy is from the clean slab and the free atom, and is negative where the atom binds. A barrier for hopping is the highest saddle on the lowest route that was found from the adatom's lowest site to a copy of it, less that site's energy. A structure counts as rearranged, and not as a site, if an atom of the slab has left its place, or if the adatom lies over 2 Å below where it would touch the slab from above (by covalent radii). In an exchange the adatom takes a surface atom's place, and that atom becomes the adatom. Its barrier also counts from the lowest site.", "doubts": ["Some of these results are doubtful; see the notes after them."], "energies_eV": {"barrier for hopping, in the easiest direction": {"PBEsol": 1.238, "r²SCAN+rVV10": 1.109, "RPBE": 1.077}, "barrier for exchange with a surface atom": {"PBEsol": 1.177, "r²SCAN+rVV10": 0.924, "RPBE": 0.904}, "adsorption energy": {"PBEsol": -5.287, "r²SCAN+rVV10": -4.075, "RPBE": -4.021}, "energy after an exchange, from the adatom's lowest site": {"PBEsol": -2.663}}, "agreement_between_methods": ["The barrier for hopping spans 0.161 eV among these 3 methods, or 14% of their mean size.", "The adsorption energy spans 1.266 eV among these 3 methods, or 28% of their mean size.", "Of the easiest hop and exchange, exchange is lower in PBEsol, r²SCAN+rVV10 and RPBE.", "They agree on the sign of each energy that more than one of them gives."], "rates_per_second": {"about": "At 25, 100, 250 and 400 °C, for crossing one copy of that saddle from the site that its barrier counts from, by transition-state theory with no tunnelling or recrossing. Every method takes PBEsol's prefactors, which treat the adatom alone, on a held slab, as a quantum harmonic oscillator. The prefactors haven't been checked against measurements, and an error of 0.1 eV in a barrier changes a rate 49-fold at 25 °C and 5.6-fold at 400 °C.", "hopping, in the easiest direction": {"prefactor": "3.2e12, 3.2e12, 3.2e12, 3.2e12 (from vibrations of 3.8, 3.8 and 7.4 THz at the site, and 4.5 and 7.4 THz across the saddle)", "PBEsol": "3.8e-9, 6.0e-5, 3.7e0, 1.7e3", "r²SCAN+rVV10": "5.7e-7, 3.3e-3, 6.5e1, 1.6e4", "RPBE": "2.0e-6, 9.0e-3, 1.3e2, 2.7e4", "fastest_over_slowest": "5.3e2, 1.5e2, 36, 16"}, "exchange with a surface atom": {"prefactor": "3.2e12, 3.2e12, 3.2e12, 3.2e12 (assumed to be that for hopping in the easiest direction, so these rates may be tenfold off or more)", "PBEsol": "4.0e-8, 4.0e-4, 1.4e1, 4.9e3", "r²SCAN+rVV10": "7.6e-4, 1.0e0, 4.0e3, 3.8e5", "RPBE": "1.7e-3, 2.0e0, 6.2e3, 5.4e5", "fastest_over_slowest": "4.1e4, 4.9e3, 4.3e2, 1.1e2"}}, "routes_in_PBEsol": {"barrier for hopping, in the easiest direction": "Routes of this height span the whole plane. On the corrected potential one of them has 2 moves, of 3.1 and 3.1 Å, and advances by (-2.7, 4.7) Å.", "barrier for exchange with a surface atom": "On the corrected potential the Sb atom that is pushed out ends 5.0 Å from where the adatom was."}, "sites_and_saddles_in_PBEsol": {"lowest site": {"place": "an hcp hollow (above an atom of the second layer)", "nearest_neighbours_A": "3 Ru at 2.31", "height_over_the_clean_slab's_outermost_atom_A": 1.28, "most_displaced_atom_of_the_slab": "Ru, by 0.15 Å", "adatom's_Bader_charge_e": 0.44, "adatom's_Hirshfeld_moment_muB": 0.0, "change_in_the_work_function_eV": -0.54, "atoms_around_the_adatom_A": "Mo 0.00 0.00 0.00; Ru 0.00 1.65 -1.62; Ru -1.43 -0.83 -1.62; Ru 1.43 -0.83 -1.62; Sb -2.74 1.58 -1.27; Sb 2.74 1.58 -1.27; Sb 0.00 -3.16 -1.27; Ru 0.00 0.00 -3.81"}, "saddle of the hop": {"energy_over_the_lowest_site_eV": 1.238, "nearest_neighbours_A": "1 Ru at 2.16", "height_over_the_clean_slab's_outermost_atom_A": 1.29, "most_displaced_atom_of_the_slab": "Sb, by 0.76 Å", "adatom's_Bader_charge_e": 0.42, "adatom's_Hirshfeld_moment_muB": 0.0, "change_in_the_work_function_eV": -0.4, "adatom's_rough_share_of_the_motion_along_the_path": 0.89, "atoms_around_the_adatom_A": "Mo 0.00 0.00 0.00; Ru 0.71 0.97 -1.79; Ru -2.00 0.55 -1.58; Sb -0.97 -2.01 -1.35; Ru 1.73 -1.58 -1.64; Sb 1.87 3.02 -0.53; Ru -0.76 3.09 -1.73; Ru 3.30 0.81 -1.70; Ru 0.56 -0.85 -3.81; Ru -0.81 1.49 -3.82"}, "saddle of the exchange": {"energy_over_the_lowest_site_eV": 1.177, "nearest_neighbours_A": "1 Ru at 2.24, 1 Ru at 2.25", "height_over_the_clean_slab's_outermost_atom_A": 0.98, "most_displaced_atom_of_the_slab": "Sb, by 1.96 Å, with its neighbours 1 Ru at 2.57, 1 Ru at 2.62, 1 Mo at 2.66 Å", "adatom's_Bader_charge_e": 0.53, "adatom's_Hirshfeld_moment_muB": 0.0, "change_in_the_work_function_eV": -0.27, "adatom's_rough_share_of_the_motion_along_the_path": 0.65, "atoms_around_the_adatom_A": "Mo 0.00 0.00 0.00; Ru 1.36 1.12 -1.39; Ru -1.48 0.96 -1.40; Sb 0.05 -2.61 0.50; Ru 2.31 -1.37 -1.37; Ru -2.62 -1.38 -1.40; Ru -0.07 3.32 -1.39; Ru 1.22 -0.57 -3.48; Ru -1.41 -0.58 -3.49; Ru -0.10 1.78 -3.52; Ru -1.43 -3.59 -1.42; Ru 1.27 -3.71 -1.47"}, "end of the exchange": {"energy_over_the_lowest_site_eV": -2.663, "nearest_neighbours_A": "3 Ru at 2.59, 2 Ru at 2.62, 2 Ru at 2.64, 2 Ru at 2.68", "height_over_the_clean_slab's_outermost_atom_A": -0.42, "most_displaced_atom_of_the_slab": "Sb, by 3.20 Å, with its neighbours 2 Ru at 2.59, 1 Ru at 2.81 Å", "place": "in the place of the atom that it pushed out", "adatom's_Bader_charge_e": 0.73, "adatom's_Hirshfeld_moment_muB": 0.0, "change_in_the_work_function_eV": 0.1, "atoms_around_the_adatom_A": "Mo 0.00 0.00 0.00; Ru -1.34 0.77 -2.08; Ru 1.34 0.77 -2.09; Ru 0.00 -1.54 -2.09; Ru -2.62 -0.02 -0.01; Ru -1.29 2.28 -0.01; Ru 1.30 2.30 -0.01; Ru -1.34 -2.27 -0.01; Ru 2.68 0.06 -0.02; Ru 1.28 -2.35 -0.02; Sb 2.34 -1.35 2.13; Ru 0.00 3.11 -2.07; Ru -2.69 -1.56 -2.07; Ru 2.70 -1.56 -2.06"}, "other site 1": {"energy_over_the_lowest_site_eV": 0.357, "place": "an fcc hollow (above no atom of the second layer)", "nearest_neighbours_A": "2 Ru at 2.31, 1 Ru at 2.32", "height_over_the_clean_slab's_outermost_atom_A": 1.31, "most_displaced_atom_of_the_slab": "Ru, by 0.21 Å", "adatom's_Bader_charge_e": 0.45, "adatom's_Hirshfeld_moment_muB": 0.0, "change_in_the_work_function_eV": -0.49, "atoms_around_the_adatom_A": "Mo 0.00 0.00 0.00; Ru 1.46 0.84 -1.59; Ru 0.00 -1.69 -1.58; Ru -1.46 0.85 -1.58; Sb -2.72 -1.57 -1.31; Sb 0.00 3.14 -1.31; Sb 2.72 -1.57 -1.31; Ru -1.34 -0.77 -3.83; Ru 1.34 -0.77 -3.83; Ru 0.00 1.55 -3.83"}}, "clean_surface": {"work_function_eV": {"PBEsol": 4.6, "r²SCAN+rVV10": 4.6, "RPBE": 4.33}, "top_layer's_d_band_centre_from_the_Fermi_level_eV": {"PBEsol": {"Ru": -1.45}}, "largest_Hirshfeld_moment_of_an_atom_muB": {"PBEsol": 0.0, "r²SCAN+rVV10": 0.49, "RPBE": 0.0}}, "free_atom": {"moment_muB": {"PBEsol": 6.0, "r²SCAN+rVV10": 6.0, "RPBE": 6.0}}, "notes_on_the_results": {"doubts": ["For the lowest site, the program warned in r²SCAN+rVV10 that it couldn't confirm the electronic state as the lowest.", "The clean slab is magnetic in r²SCAN+rVV10 (up to 0.49 μB on an atom), but not in PBEsol and RPBE. That magnetism may be an error of the functional, which its values then carry."]}, "run_times": ["r²SCAN+rVV10 relaxation of a bulk metal in the DFT code (2 atoms): 12 s on 8 vCPUs (AMD EPYC).", "r²SCAN+rVV10 relaxation of a clean slab (64 atoms): 920 s on 16 vCPUs (AMD EPYC).", "PBEsol relaxation of a bulk metal in the DFT code (2 atoms): 8 s on 8 vCPUs (AMD EPYC).", "PBEsol relaxation of a clean slab, 2 runs (64 atoms): 103 to 359 s each on 16 vCPUs (AMD EPYC).", "search for sites and paths on the learned potential PET-MAD-S v1.6.0 (65 atoms): 547 s on 8 vCPUs (AMD EPYC).", "PBEsol single points that steer the search in the DFT code, 10 runs (65 atoms): 70 to 547 s each on 16 vCPUs (AMD EPYC, AMD EPYC 9755, Intel Xeon, Intel Xeon 6975P-C).", "search for sites and paths on the learned potential PET-OMAD-S v1.0.0, corrected to the DFT points so far, 3 runs (65 atoms): 173 to 540 s each on 8 vCPUs (AMD EPYC).", "PBEsol points that settle a minimum, and its search for lower states, in the DFT code, 4 runs (65 atoms): 256 to 841 s each on 16 vCPUs (AMD EPYC, Intel Xeon).", "PBEsol points that settle a saddle, and its search for lower states, in the DFT code, 2 runs (65 atoms): 564 to 603 s each on 16 vCPUs (AMD EPYC).", "PBEsol single point of a clean slab, with the search for lower states, in the DFT code (64 atoms): 216 s on 16 vCPUs (AMD EPYC).", "PBEsol states of a free atom in the DFT code (1 atoms): 10 s on 8 vCPUs (AMD EPYC).", "PBEsol single points for the adatom's vibrations in the DFT code, 2 runs (65 atoms): 170 to 173 s each on 16 vCPUs (Intel Xeon).", "r²SCAN+rVV10 single point of a clean slab, with the search for lower states, in the DFT code (64 atoms): 425 s on 16 vCPUs (AMD EPYC).", "r²SCAN+rVV10 states of a free atom in the DFT code (1 atoms): 25 s on 8 vCPUs (AMD EPYC).", "r²SCAN+rVV10 points that settle a saddle, and its search for lower states, in the DFT code, 2 runs (65 atoms): 2,164 to 2,536 s each on 16 vCPUs (AMD EPYC, Intel Xeon).", "r²SCAN+rVV10 points that settle a minimum, and its search for lower states, in the DFT code (65 atoms): 1,939 s on 16 vCPUs (Intel Xeon).", "RPBE relaxation of a bulk metal in the DFT code (2 atoms): 8 s on 8 vCPUs (AMD EPYC).", "RPBE relaxation of a clean slab, 2 runs (64 atoms): 139 to 420 s each on 16 vCPUs (AMD EPYC).", "RPBE single point of a clean slab, with the search for lower states, in the DFT code (64 atoms): 388 s on 16 vCPUs (Intel Xeon).", "RPBE states of a free atom in the DFT code (1 atoms): 9 s on 8 vCPUs (AMD EPYC).", "RPBE points that settle a saddle, and its search for lower states, in the DFT code, 2 runs (65 atoms): 1,297 to 1,817 s each on 16 vCPUs (Intel Xeon, Intel Xeon Platinum 8375C).", "RPBE points that settle a minimum, and its search for lower states, in the DFT code (65 atoms): 329 s on 16 vCPUs (Intel Xeon)."]}